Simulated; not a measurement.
{"conductor": "Cu (fcc)", "boundary": "Σ3 (112)[1-10] symmetric tilt boundary", "disorientation_deg": 60.0, "guest": "Si", "series": ["The resistance that guests add to the Σ3 (112)[1-10] symmetric tilt boundary of Cu (fcc)", "The resistance that Si adds to conductors' grain boundaries"], "method": "Landauer transmission at zero bias between two semi-infinite perfect crystals, from plane-wave PAW DFT in our DFT code, in r²SCAN, PBEsol and LAK (the meta-GGA of Lebeda, Aschebrock and Kümmel), all on one structure. The junction's potential comes from a slab of 79 atoms, with about 15 Å or more of each crystal, k-points that span 38 Å or more, a Gaussian smearing of 0.1 eV and no search for lower electronic states. Each crystal's potential comes from a bulk run of its own. The plane waves fade out smoothly around 450 eV in r²SCAN, 360 eV in PBEsol and 570 eV in LAK. The conductance per area, G, is averaged over the electrons' energies at 300 K, with the atoms at rest, and is summed over 1,813 inequivalent k-points in r²SCAN, which the program refined. With G₁ and G₂ the perfect crystals' ballistic conductances, the specific resistance is 1/G − (1/G₁ + 1/G₂)/2, a formula that takes the arriving electrons' directions to be randomised. 1 fΩ m² is 10⁻¹⁵ Ω m². Those sizes and methods are of the cell with 6.39 guests per nm². The clean boundary has the same cutoffs, in its own repeat.", "structure_found_by": "The clean boundary is flat, ordered and at 0 K. 1,000 trials on interatomic potentials, ranked by the learned potential PET-MAD, proposed its forms. r²SCAN relaxed the best in a periodic bicrystal, whose boundaries are about 21 Å apart, and this is the lowest that ended soundly, or the simplest that ties with it. It was then set between two perfect crystals at r²SCAN's lattice, which were held at the offset of that bicrystal's grains, and r²SCAN relaxed the 27 Å between them again, in a slab with about 7 Å or more of each. At 1.6 guests per nm², a learned potential proposed the guest's sites, r²SCAN relaxed 8 of them, and the lowest sound one was taken. Each denser cell starts from that site in a smaller repeat, with no new search, so it needn't be the lowest form at its coverage, and whether it would form wasn't calculated. Every cell was relaxed as a bicrystal with guests at one of its two boundaries, whose grains could part and slide, and then between perfect crystals as the clean one was. The guests are an ordered array, and not a random one. The dilute guest had no moment over 0.1 μB, so no cell has spin.", "tests": "On 15 ordered grain boundaries in 11 conductors, 25 Å of each crystal in the slab changed the resistance by at most 0.5%. Relaxing a region about 10 Å thicker around each of those boundaries changed its resistance by at most 2%. As a second code, SIESTA with TBtrans repeated 200 of our smaller ordered boundaries in PBEsol, on the same structures and by the same formula. Of those, 95 had a guest, and 183 were drawn at random. It gave no result on 2 more. Our DFT code's whole resistance differed from SIESTA's by a median 1.3%, and by at most 20%. In seven null tests, in which the guest was the host's own atom in a shaken supercell, the resistance came within 1.5% of the clean boundary's, and our margin for a real change is twice that. Without the refined run, what the guests add in the main method moved by a median 0.2% of the clean boundary's resistance, and by at most 3%, in 51 cells of 19 cases. A null test at copper's coherent twin was then 3.6% off, so without that run the margin is 7% at a boundary that reflects under a tenth.", "lab_check": "We found no usable measurement of what a known amount of an impurity adds to a boundary's resistance. On elemental metals' clean boundaries this method missed its lab check, as in earlier studies, since real polycrystals resisted up to several times as much.", "the_dilute_site": {"about": "In r²SCAN, PBEsol and RPBE, on r²SCAN's structures, scaled to each method's lattice, at a fixed length and at 0 K. A negative energy favours the boundary over the guest's lowest site in the bulk. In 20 tests, twice the area moved such an energy by about 0.04 eV on average (3 to 6% of the mean size), and by 0.2 eV at most. The lab check above isn't of these energies.", "sort": "in place of Cu", "distance_from_the_boundary's_plane_A": 0.89, "segregation_energy_eV": {"r²SCAN": -0.16, "PBEsol": -0.15, "RPBE": -0.16}}, "by_coverage": [{"guests_per_nm2": 1.6, "guests'_spacing_along_their_rows_and_between_those_A": [8.0, 7.8], "doubts": ["Some of these results are doubtful; see the notes after them."], "results": {"r²SCAN": {"specific_resistance_fOhm_m2": 0.191, "conductance_per_fOhm_m2": 0.9273, "perfect_crystal's_ballistic_conductance_per_fOhm_m2": 1.13, "percent_of_channels_reflected": 17.7, "program's_estimate_of_the_k_sum's_error_in_the_conductance_percent": 0.5}, "PBEsol": {"specific_resistance_fOhm_m2": 0.185, "conductance_per_fOhm_m2": 0.9335, "perfect_crystal's_ballistic_conductance_per_fOhm_m2": 1.13, "percent_of_channels_reflected": 17.2, "program's_estimate_of_the_k_sum's_error_in_the_conductance_percent": 0.5}, "LAK": {"specific_resistance_fOhm_m2": 0.201, "conductance_per_fOhm_m2": 0.9175, "perfect_crystal's_ballistic_conductance_per_fOhm_m2": 1.12, "percent_of_channels_reflected": 18.4, "program's_estimate_of_the_k_sum's_error_in_the_conductance_percent": 0.4}}, "clean_boundary's_specific_resistance_fOhm_m2": {"r²SCAN": 0.105, "PBEsol": 0.104, "LAK": 0.109}, "added_resistance_fOhm_m2": {"r²SCAN": 0.086, "PBEsol": 0.081, "LAK": 0.092}, "added_as_percent_of_the_clean": {"r²SCAN": 81, "PBEsol": 78, "LAK": 84}, "agreement": "All 3 methods with a value have it raise the resistance, by 78% to 84%.", "in_r²SCAN": {"guest's_neighbours_within_1.25_times_its_shortest_bonds_A": {"Cu": [2.4, 2.4, 2.4, 2.4, 2.44, 2.44, 2.45, 2.47, 2.47, 2.54, 2.54]}, "widening_over_the_clean_boundary_A": 0.06, "grains'_slide_from_the_start_A": 0.18, "largest_change_in_a_distance_under_3.5_A_from_the_start_A": 0.16, "guest's_Bader_charge_e": 0.16}, "notes_on_the_results": {"doubts": ["In r²SCAN and PBEsol and LAK this cell or the clean one lacks the second, refined self-consistent run, so their difference is less sure."]}}, {"guests_per_nm2": 3.19, "guests'_spacing_along_their_rows_and_between_those_A": [5.1, 6.2], "doubts": ["Some of these results are doubtful; see the notes after them."], "results": {"r²SCAN": {"specific_resistance_fOhm_m2": 0.247, "conductance_per_fOhm_m2": 0.8812, "perfect_crystal's_ballistic_conductance_per_fOhm_m2": 1.13, "percent_of_channels_reflected": 21.8, "program's_estimate_of_the_k_sum's_error_in_the_conductance_percent": 0.2}, "PBEsol": {"specific_resistance_fOhm_m2": 0.24, "conductance_per_fOhm_m2": 0.888, "perfect_crystal's_ballistic_conductance_per_fOhm_m2": 1.13, "percent_of_channels_reflected": 21.3, "program's_estimate_of_the_k_sum's_error_in_the_conductance_percent": 0.2}, "LAK": {"specific_resistance_fOhm_m2": 0.261, "conductance_per_fOhm_m2": 0.8691, "perfect_crystal's_ballistic_conductance_per_fOhm_m2": 1.12, "percent_of_channels_reflected": 22.7, "program's_estimate_of_the_k_sum's_error_in_the_conductance_percent": 0.2}}, "clean_boundary's_specific_resistance_fOhm_m2": {"r²SCAN": 0.105, "PBEsol": 0.104, "LAK": 0.109}, "added_resistance_fOhm_m2": {"r²SCAN": 0.142, "PBEsol": 0.135, "LAK": 0.152}, "added_as_percent_of_the_clean": {"r²SCAN": 136, "PBEsol": 130, "LAK": 140}, "agreement": "All 3 methods with a value have it raise the resistance, by 130% to 140%.", "in_r²SCAN": {"guest's_neighbours_within_1.25_times_its_shortest_bonds_A": {"Cu": [2.4, 2.4, 2.4, 2.4, 2.45, 2.45, 2.45, 2.48, 2.48, 2.53, 2.53]}, "widening_over_the_clean_boundary_A": 0.1, "grains'_slide_from_the_start_A": 0.28, "largest_change_in_a_distance_under_3.5_A_from_the_start_A": 0.34, "guest's_Bader_charge_e": 0.15}, "notes_on_the_results": {"doubts": ["In r²SCAN and PBEsol and LAK this cell or the clean one lacks the second, refined self-consistent run, so their difference is less sure."]}}, {"guests_per_nm2": 6.39, "guests'_spacing_along_their_rows_and_between_those_A": [2.5, 6.2], "doubts": ["Some of these results are doubtful; see the notes after them."], "results": {"r²SCAN": {"specific_resistance_fOhm_m2": 0.419, "conductance_per_fOhm_m2": 0.7654, "perfect_crystal's_ballistic_conductance_per_fOhm_m2": 1.13, "percent_of_channels_reflected": 32.1, "program's_estimate_of_the_k_sum's_error_in_the_conductance_percent": 0.4}, "PBEsol": {"specific_resistance_fOhm_m2": 0.395, "conductance_per_fOhm_m2": 0.7809, "perfect_crystal's_ballistic_conductance_per_fOhm_m2": 1.13, "percent_of_channels_reflected": 30.8, "program's_estimate_of_the_k_sum's_error_in_the_conductance_percent": 0.4}, "LAK": {"specific_resistance_fOhm_m2": 0.45, "conductance_per_fOhm_m2": 0.7468, "perfect_crystal's_ballistic_conductance_per_fOhm_m2": 1.13, "percent_of_channels_reflected": 33.6, "program's_estimate_of_the_k_sum's_error_in_the_conductance_percent": 0.5}}, "clean_boundary's_specific_resistance_fOhm_m2": {"r²SCAN": 0.105, "PBEsol": 0.104, "LAK": 0.109}, "added_resistance_fOhm_m2": {"r²SCAN": 0.314, "PBEsol": 0.291, "LAK": 0.341}, "added_as_percent_of_the_clean": {"r²SCAN": 300, "PBEsol": 279, "LAK": 313}, "agreement": "All 3 methods with a value have it raise the resistance, by 279% to 313%.", "in_r²SCAN": {"guest's_neighbours_within_1.25_times_its_shortest_bonds_A": {"Cu": [2.38, 2.38, 2.4, 2.4, 2.44, 2.46, 2.46, 2.46, 2.46], "Si": [2.53, 2.53]}, "widening_over_the_clean_boundary_A": 0.1, "grains'_slide_from_the_start_A": 0.29, "largest_change_in_a_distance_under_3.5_A_from_the_start_A": 0.31, "guest's_Bader_charge_e": 0.13}, "notes_on_the_results": {"doubts": ["In r²SCAN and PBEsol and LAK this cell or the clean one lacks the second, refined self-consistent run, so their difference is less sure."]}}], "the_boundary": {"about": "In r²SCAN, for the clean boundary in the periodic bicrystal. A bond joins atoms within 3.05 Å. An atom is disturbed if its neighbours lie, as a root mean square, over a tenth of the shortest bond from their places in either grain.", "lattice_constants_A": [3.576, 3.576, 3.576], "energy_J_m2": 0.663, "excess_volume_A3_per_A2": 0.1, "repeat's_area_A2": 15.7, "the_boundary's_plane_is": "no mirror or glide plane", "disturbed_atoms_per_nm2": 57.5, "net_bonds_missing_per_nm2": 6.4, "shortest_distances_A": {"bicrystal": {"Cu–Cu": 2.41}, "bulk": {"Cu–Cu": 2.53}}}, "structure_at_6.39_guests_per_nm2": {"guest's_place_among_the_atoms_between_counted_from_0": 19, "repeat_in_the_plane_A": [[2.5284, 0.0, 0.0], [0.0, 6.1932, 0.0]], "lower_crystal": {"fills_the_heights_below_A": 7.469, "vectors_A": [[-2.5284, 0.0, 0.0], [0.0, -6.1932, 0.0], [1.2642, -2.0644, 0.7299]], "atoms_A": [["Cu", -0.002, 2.641, 10.753]]}, "atoms_between_A": [["Cu", -0.002, 4.708, 7.831], ["Cu", 1.262, 2.647, 8.563], ["Cu", -0.002, 0.585, 9.29], ["Cu", 1.262, 4.716, 10.017], ["Cu", -0.002, 2.654, 10.751], ["Cu", 1.262, 0.593, 11.476], ["Cu", -0.002, 4.724, 12.199], ["Cu", 1.262, 2.661, 12.943], ["Cu", -0.002, 0.6, 13.662], ["Cu", 1.262, 4.73, 14.38], ["Cu", -0.002, 2.667, 15.139], ["Cu", 1.262, 0.612, 15.846], ["Cu", -0.002, 4.742, 16.556], ["Cu", 1.262, 2.677, 17.342], ["Cu", -0.002, 0.621, 18.024], ["Cu", 1.262, 4.73, 18.724], ["Cu", -0.002, 2.693, 19.59], ["Cu", 1.262, 0.592, 20.181], ["Cu", 1.262, 4.249, 21.141], ["Si", -0.002, 6.136, 22.094], ["Cu", 1.262, 2.034, 22.378], ["Cu", -0.002, 4.04, 23.346], ["Cu", 1.262, 6.151, 24.136], ["Cu", -0.002, 2.04, 24.75], ["Cu", 1.262, 4.075, 25.558], ["Cu", -0.002, 6.15, 26.295], ["Cu", 1.262, 2.014, 26.971], ["Cu", -0.002, 4.075, 27.74], ["Cu", 1.262, 6.139, 28.468], ["Cu", -0.002, 2.008, 29.174], ["Cu", 1.262, 4.07, 29.924], ["Cu", -0.002, 6.135, 30.649], ["Cu", 1.263, 2.005, 31.37], ["Cu", -0.002, 4.068, 32.106], ["Cu", 1.262, 6.132, 32.835], ["Cu", -0.002, 2.002, 33.559], ["Cu", 1.262, 4.064, 34.292]], "upper_crystal": {"fills_the_heights_above_A": 34.654, "vectors_A": [[2.5284, 0.0, 0.0], [0.0, 6.1932, 0.0], [-1.2642, 2.0644, 0.7299]], "atoms_A": [["Cu", -0.002, 4.063, 32.099]]}}, "run_times": ["r²SCAN relaxation between two leads, in our DFT code (57 atoms): 13 s on one H200.", "r²SCAN relaxation of a bicrystal and its third vector, in our DFT code, 2 runs (116 to 232 atoms): 16 to 37 s each on one H100.", "r²SCAN relaxation of a bicrystal and its third vector, in our DFT code, 2 runs (116 to 232 atoms): 184 to 301 s each on 32 vCPUs (AMD EPYC, Intel Xeon).", "r²SCAN relaxation between two leads, in our DFT code, 3 runs (57 to 228 atoms): 13 to 26 s each on one H100.", "r²SCAN transmission in our DFT code, 3 runs (79 to 316 atoms): 77 to 463 s each on one H100.", "PBEsol transmission in our DFT code, 4 runs (79 to 316 atoms): 60 to 473 s each on one H100.", "LAK transmission in our DFT code, 3 runs (79 to 316 atoms): 88 to 540 s each on one H100.", "r²SCAN transmission in our DFT code (79 atoms): 612 s on 32 vCPUs (AMD EPYC 9755).", "LAK transmission in our DFT code (79 atoms): 373 s on 32 vCPUs (AMD EPYC).", "r²SCAN relaxation of a bicrystal and its third vector, in our DFT code, 2 runs (58 atoms): 71 to 96 s each on 16 vCPUs (AMD EPYC)."]}